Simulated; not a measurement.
{"formula": "Ba3Gd2O7", "space_group": "I4/mmm", "property": "lattice thermal conductivity", "of": {"temperature_K": 300}, "method": {"name": "harmonic phonons by finite displacements in r²SCAN", "program": "Our DFT code for the forces and phonopy 4.13 for the interpolation, with our own scripts for the force constants and sums", "known_error": "In our tests of r²SCAN, 11 of 136 crystals with a measured structure had an imaginary mode, and in 7 crystals whose lowest mode was at 20i to 73i cm⁻¹, VASP's lay within 9 cm⁻¹ of it."}, "notes": ["The electrons are smeared by 0.15 eV, which weakens any anomaly that comes from the Fermi surface.", "The k-points can move a metal's low modes far: in our tests a denser mesh raised one by half in one metal, and made a large imaginary one real in another.", "Wavevectors q are in the reciprocal axes of the conventional cell.", "The remaining notes are on the crystal's structure and ground state.", "Without a U, r²SCAN can turn an insulating oxide or halide with moments into a metal.", "r²SCAN can give a metal moments that are too large, or that the real one lacks, and can choose the wrong order."], "caution": "Some of these results are doubtful; see the notes after them.", "values": {"conductivity_W_per_m_K": null}, "structure": {"cell": {"a": 4.403, "c": 22.027}, "sites": [["Ba", "2a", 0, 0, 0], ["Ba", "4e", 0, 0, 0.1847], ["Gd", "4e", 0, 0, 0.4002], ["O", "2b", 0, 0, 0.5], ["O", "4e", 0, 0, 0.2999], ["O", "8g", 0, 0.5, 0.0982]], "relaxed_in": "r²SCAN", "starting_structure": "a calculated one from the Alexandria database"}, "ground_state": {"method": "r²SCAN", "program": "our DFT code", "energy_above_hull_meV_per_atom": 100, "magnetic_order": "ferromagnetic", "kind_of_order_is_decided_in_this_method": false}, "notes_on_the_results": {"notes": ["No conductivity was calculated, since the Boltzmann equation needs every phonon to be real.", "The imaginary modes weren't calculated again with more k-points, although too few can make one where the bands are steep.", "There are imaginary modes at 2 of the 4 wavevectors that were calculated. The lowest calculated mode is 106i cm⁻¹ at q = (1/2, 1/2, 0). It has 94% of its kinetic energy on O. O moves furthest. So in r²SCAN the crystal would distort at 0 K, but that functional can invent such a mode in a magnetic metal. In our test it gave a stable ferromagnet (hcp Co) a mode of about 250i cm⁻¹ in two codes, where PBEsol has a real one at 266 cm⁻¹.", "The remaining notes are on the crystal's structure and ground state.", "The magnetic order is undecided, since the lowest states are too close to rank with confidence."]}, "run_times": {"this_property": ["Our DFT code, r²SCAN single point, 38 runs (spin-polarised): from 23 s (12 atoms, 392 k-points) to 3.0 min (24 atoms, 196 k-points) on 16 vCPUs (AMD EPYC), summing to 62 min.", "phonopy, phonon spectrum and thermal properties from given force constants (12 atoms): 2 s on 4 vCPUs (Intel Xeon).", "phonopy, phonon density of states from given force constants (12 atoms): 2 s on 4 vCPUs (AMD EPYC).", "Together these used 17 vCPU-hours."]}}